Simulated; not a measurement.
{"formula": "MgPd2PtO6", "space_group": "Cmmm", "property": "point defect", "of": {"defect": "Mg vacancy"}, "method": {"name": "HSE06 supercell at one k-point, with the atoms held where r²SCAN left them after a search in PBEsol, and corrected for its size", "program": "VASP 6.6.1, with our DFT code for the band gap and the permittivities, and pydefect 0.10.1 for the correction", "known_error": "This sort of defect wasn't checked systematically, but donors' levels deeper than 0.1 eV were 0.3 eV from measured ones on average, and anion vacancies' 0.5 eV; those tests had no host whose gap r²SCAN closes."}, "notes": ["Charges from +2 to −2 were calculated, in a supercell of 80 atoms whose images lie 9.5 Å apart. There, at one mean-value k-point, away from Γ, VASP relaxed 35 defect structures with PBEsol, and then, with r²SCAN, the best at each charge that the defect held. A relaxation stops, often at its first step in the second functional, once it is predicted to gain under 4 meV more in the first or 8 meV in the second, and that gain is counted. One that runs out of steps may have up to 50 meV left. The size correction (after Kumagai and Oba) uses a static permittivity of 18 to 28 by axis, from our DFT code's perturbation theory with r²SCAN. That functional gives this crystal a direct gap of only 0.07 eV, so the permittivity is a rough one, from a coarse k-mesh that avoids the points of high symmetry.", "A shallow level's depth isn't the hybrid's own, since the model takes its mass and permittivity from the study in r²SCAN."], "caution": "Some of these results are doubtful; see the notes after them.", "structure": {"cell": {"a": 7.094, "b": 9.887, "c": 3.153}, "sites": [["Mg", "2a", 0, 0, 0], ["Pd", "4f", 0.25, 0.25, 0.5], ["Pt", "2b", 0.5, 0, 0], ["O", "4j", 0, 0.149, 0.5], ["O", "8p", 0.2101, 0.3737, 0]], "relaxed_in": "r²SCAN", "starting_structure": "a calculated one from the Open Quantum Materials Database"}, "values": {"host_band_gap_eV": 0.49, "stable_charges": [0, -1, -2], "transition_levels": [{"charges": "0/-1", "above_valence_band_eV": 0.01, "below_conduction_band_eV": 0.48, "kind": "shallow acceptor"}, {"charges": "-1/-2", "above_valence_band_eV": 0.04, "below_conduction_band_eV": 0.44, "kind": "shallow acceptor"}]}, "ground_state": {"method": "r²SCAN", "program": "our DFT code", "energy_above_hull_meV_per_atom": 39, "magnetic_order": "none"}, "notes_on_the_results": {"notes": ["VASP then ran HSE06 on three of the defect's structures and on the perfect cell, with the atoms held. Those are the states that were stable in r²SCAN or might become so, and the hybrid hasn't tested any other charge. The valence-band top is the perfect cell's highest level, moved by r²SCAN's step from its k-point to the true top, and the gap of 0.5 eV is HSE06's by our DFT code. Spin–orbit coupling is left out, and may narrow that gap by up to a few tenths of an eV.", "As the Fermi level rises through the gap, the defect's charge goes from 0 to −1, then −2. (0/−1) is shallow: no deeper state of its hole was found, and a hydrogen-like model with a calculated band mass of 0.37 free-electron masses binds it by roughly 0.011 eV. (−1/−2) is shallow: no deeper state of its hole was found, and a hydrogen-like model with a calculated band mass of 0.37 free-electron masses binds it by roughly 0.045 eV. No positive state was found to be stable in the gap.", "Counting from the valence-band top, the study from r²SCAN's energies, in the same gap, has (0/−1) shallow, about 0.011 eV from the valence-band top by a hydrogen-like model; (−1/−2) shallow, about 0.045 eV from the valence-band top by a hydrogen-like model.", "At a charge of −2, its 8 nearest O (at first 2.16 to 2.41 Å away) move about 0.1 Å outwards.", "At a charge of −1, HSE06 leaves a force of 0.9 eV/Å, net of any in the perfect cell, on an atom of a localised state that misses being stable by 0.28 eV, so that state might gain up to some tenths of an eV by relaxing.", "At a charge of 0 or above, the vacancy's holes can bond the anions around it in many ways. So further starting structures brought those anions together, or moved one towards the empty site. The most promising new structures, if any, were also relaxed in r²SCAN, and count where it finds them clearly lower. A still lower one isn't ruled out. This method can miss carriers that trap themselves on low-spin Co in its oxides, so it may miss one on Pd and Pt here, and a shallow level may in truth be deep.", "With so narrow a gap in r²SCAN the bands are far from parabolic, so the band mass is rough, and so is a shallow level's depth.", "In r²SCAN the crystal's bands meet or nearly do, so its step to the valence-band top is rough.", "The remaining notes are on the crystal's structure and ground state.", "In r²SCAN, a gap as narrow as this crystal's is often half the real one, or less.", "Spin–orbit coupling takes the ground state's density of states at the Fermi level from 0.00 to 0.06 per eV per atom."]}, "run_times": {"this_property": ["Our DFT code, r²SCAN single point, 2 runs (10 atoms): 8 s (105 k-points) and 12 s (360 k-points) on 4 vCPUs (AMD EPYC).", "Our DFT code, HSE06 single point with band energies, 2 runs (10 atoms, 150 k-points, bands at 4 k-points): 76 to 77 s each on 16 vCPUs (AMD EPYC).", "Our DFT code, HSE06 single point (10 atoms, 150 k-points): 38 s on 16 vCPUs (AMD EPYC).", "Our DFT code, r²SCAN single point with band energies (10 atoms, 189 k-points, bands at 4 k-points): 9 s on 4 vCPUs (AMD EPYC).", "Our DFT code, r²SCAN DFPT permittivity and Born charges with their ground state (10 atoms, 105 k-points): 1.7 min on 16 vCPUs (AMD EPYC).", "Our DFT code, r²SCAN DFPT Γ-point phonons with their ground state (10 atoms, 105 k-points): 9.4 min on 16 vCPUs (AMD EPYC).", "pydefect, finite-size charge corrections, 37 runs: 2 to 4 s each on 4 vCPUs, summing to 83 s.", "Its runs, timed or not, include those on the perfect crystal, and the semilocal search for the defect's structures."]}}